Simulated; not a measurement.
{"formula": "Cs2PbTeSe", "space_group": "P2_1/m", "property": "Bader charges", "method": {"name": "r²SCAN+rVV10, with Bader's analysis of the density", "program": "our DFT code", "known_error": "In our tests on over 100 crystals, our DFT code's and VASP's mean charges of an element differed by 0.01 e in the median, and by about 0.3 e at most, in perchlorates, where our DFT code's match a calculation with all the electrons."}, "notes": ["A Bader charge is not an oxidation state: in a salt it's usually smaller, and in an alloy it also counts how the atoms share the space.", "Our own script averages the atoms' charges, and gives any maximum of the density on a bond between two like atoms of a non-metal or metalloid to those atoms.", "The values leave out spin–orbit coupling.", "The remaining notes are on the crystal's structure and ground state.", "Without spin–orbit coupling, the gap in r²SCAN+rVV10 of a compound of Pb, Bi or Po can be far wider than the real one, as it is in PbTe and Bi₂Te₃.", "With spin–orbit coupling a gap in r²SCAN+rVV10 is usually too narrow, so it needn't be nearer the real one than the gap without."], "structure": {"cell": {"a": 9.911, "b": 4.694, "c": 10.522, "beta": 101.81}, "sites": [["Cs", "2e", 0.1381, 0.25, 0.3854], ["Cs", "2e", 0.2915, 0.25, 0.9066], ["Pb", "2e", 0.5168, 0.25, 0.3759], ["Te", "2e", 0.629, 0.25, 0.7942], ["Se", "2e", 0.779, 0.25, 0.3487]], "relaxed_in": "r²SCAN+rVV10", "starting_structure": "a calculated one from the Alexandria database"}, "values": {"mean_charges_e": {"Cs": 0.77, "Pb": 0.58, "Te": -0.99, "Se": -1.12}, "mean_basin_volumes_Å3": {"Cs": 41.0, "Pb": 31.6, "Te": 55.4, "Se": 45.1}}, "ground_state": {"method": "r²SCAN+rVV10", "program": "our DFT code", "energy_above_hull_meV_per_atom": 28, "magnetic_order": "none"}, "notes_on_the_results": {"notes": ["The basins leave out 11% of the cell, where the density is under 0.001 electrons per bohr³."]}, "run_times": {"this_property": ["Our DFT code, r²SCAN+rVV10 single point with Bader charges (10 atoms, 80 k-points): 13 s on 16 vCPUs (AMD EPYC)."]}}